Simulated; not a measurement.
{"formula": "TcH3C2O2Cl2", "space_group": "P-1", "property": "electric field gradients and quadrupole couplings", "method": {"name": "r²SCAN+rVV10", "program": "dft", "known_error": "In our tests on 74 crystals, none a known magnet or with a U, 83 quadrupole couplings lay typically 10% from the measured ones, but small ones can be far off, and in four salts with nearly degenerate d orbitals Fe's Mössbauer splittings were mostly 1.6 to 3 times too large."}, "notes": ["The gradients are for atoms at rest. Vzz is the tensor's principal value of largest size. A coupling is the size of eQVzz/h, for the isotope's tabulated quadrupole moment Q (Stone, IAEA, INDC(NDS)-0833, 2021). A site's number counts its element's sites in the structure's order.", "The gradients are those of the magnetic state, whose order, uneven filling of the orbitals or slight distortion can give a site a gradient or an asymmetry that the structure's symmetry forbids. Where it makes a site's atoms differ, the largest is given. An NQR line leaves out the hyperfine field of that order, which would split it.", "Our tests had no ²H. Where water or a CH₃, NH₃ or NH₄ group turns, a measured coupling is an average, and can be far smaller.", "The remaining notes are on the crystal's structure and ground state.", "Without a U, the gap in r²SCAN+rVV10 of a compound with moments on an open d shell can be several times too narrow.", "r²SCAN+rVV10 can choose the wrong magnetic order, or give one to a crystal that really has none."], "caution": "Some of these results are doubtful; see the notes after them.", "values": {"sites": {"Tc": {"Vzz_1e21_V_per_m2": 22.1, "asymmetry": 0.21, "isotope": "99Tc", "quadrupole_coupling_size_MHz": 69.0, "highest_NQR_line_MHz": 11.5}, "H1": {"Vzz_1e21_V_per_m2": 2.76, "asymmetry": 0.04, "isotope": "2H", "quadrupole_coupling_size_MHz": 0.191, "highest_NQR_line_MHz": 0.145}, "H2": {"Vzz_1e21_V_per_m2": 2.8, "asymmetry": 0.03, "isotope": "2H", "quadrupole_coupling_size_MHz": 0.193, "highest_NQR_line_MHz": 0.146}, "H3": {"Vzz_1e21_V_per_m2": 2.73, "asymmetry": 0.04, "isotope": "2H", "quadrupole_coupling_size_MHz": 0.189, "highest_NQR_line_MHz": 0.143}, "C1": {"Vzz_1e21_V_per_m2": 3.87, "asymmetry": 0.93}, "C2": {"Vzz_1e21_V_per_m2": 1.41, "asymmetry": 0.31}, "O1": {"Vzz_1e21_V_per_m2": 10.2, "asymmetry": 0.69, "isotope": "17O", "quadrupole_coupling_size_MHz": 6.32, "highest_NQR_line_MHz": 1.76}, "O2": {"Vzz_1e21_V_per_m2": 9.95, "asymmetry": 0.82, "isotope": "17O", "quadrupole_coupling_size_MHz": 6.16, "highest_NQR_line_MHz": 1.68}, "Cl1": {"Vzz_1e21_V_per_m2": 15.6, "asymmetry": 0.08, "Vzz_axis": "towards a neighbouring Tc", "isotope": "35Cl", "quadrupole_coupling_size_MHz": 30.7, "highest_NQR_line_MHz": 15.4}, "Cl2": {"Vzz_1e21_V_per_m2": 13.7, "asymmetry": 0.32, "Vzz_axis": "towards a neighbouring Tc", "isotope": "35Cl", "quadrupole_coupling_size_MHz": 27.0, "highest_NQR_line_MHz": 13.8}}}, "structure": {"cell": {"a": 6.096, "b": 6.379, "c": 8.077, "alpha": 111.21, "beta": 97, "gamma": 108.58}, "sites": [["Tc", "2i", 0.1638, 0.0239, 0.4586], ["H", "2i", 0.2379, 0.7792, -0.031], ["H", "2i", 0.5219, 0.7583, 0.9555], ["H", "2i", 0.3416, 0.6225, 0.0777], ["C", "2i", 0.2158, 0.432, 0.7895], ["C", "2i", 0.3398, 0.6641, 0.9578], ["O", "2i", 0.0068, 0.6922, 0.2401], ["O", "2i", 0.3324, 0.3535, 0.6783], ["Cl", "2i", 0.135, 0.2025, 0.2613], ["Cl", "2i", 0.355, 0.8554, 0.6101]], "relaxed_in": "r²SCAN+rVV10", "starting_structure": "a measured one from the Crystallography Open Database"}, "ground_state": {"method": "r²SCAN+rVV10", "program": "dft", "energy_above_hull_meV_per_atom": 75, "magnetic_order": "antiferromagnetic"}, "notes_on_the_results": {"notes": ["By Löwdin's projections, Cl1's p orbital along the axis of Vzz holds 1.62 electrons, and the two across it 1.89 each on average; Cl2's p orbital along the axis of Vzz holds 1.64 electrons, and the two across it 1.89 each on average. These counts move charge from anions to cations, so they compare only between sites with like neighbours, and to about 0.03 electron. In our tests such counts followed large changes of a gradient, but not always those of about 10%.", "Where the asymmetry is near 1, Vzz's sign and axis say little."]}, "run_times": {"this_property": ["r²SCAN+rVV10 single point with electric field gradients (40 atoms, 80 k-points, spin-polarised): 69 s on 16 vCPUs (AMD EPYC).", "r²SCAN+rVV10 single point (40 atoms, 80 k-points, spin-polarised): 83 s on 16 vCPUs (AMD EPYC).", "Together these used 41 vCPU-minutes."]}}